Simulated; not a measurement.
{"formula": "AuTe2Cl", "space_group": "Cmcm", "property": "band gap", "method": {"name": "HSE06, without phonons or spin–orbit coupling, but for the values that name the coupling", "program": "dft", "known_error": "In our tests HSE06 closed several narrow gaps, of up to 0.3 eV, and an optical one of 0.75 eV. A zero can also be false where the real crystal has a lower symmetry."}, "notes": ["The calculation keeps the crystal's symmetry, so it could miss a gap that needs orbitals or charges to order, or atoms to pair."], "caution": "The crystal's structure or ground state is in some doubt; see the notes after the results.", "structure": {"cell": {"a": 4.046, "b": 11.982, "c": 8.803}, "sites": [["Au", "4c", 0, 0.088, 0.25], ["Te", "8f", 0, 0.3898, 0.551], ["Cl", "4c", 0, 0.8373, 0.25]], "relaxed_in": "r²SCAN+rVV10", "starting_structure": "a measured one from the Crystallography Open Database"}, "values": {"band_gap_eV": 0.0, "band_gap_with_spin_orbit_eV": 0.0}, "ground_state": {"method": "r²SCAN+rVV10", "program": "dft", "energy_above_hull_meV_per_atom": 0, "band_gap_eV": 0.0, "band_gap_with_spin_orbit_eV": 0.0, "magnetic_order": "none"}, "notes_on_the_results": {"notes": ["The valence and conduction bands overlap, by at least 0.11 eV.", "When HSE06 is made self-consistent with spin–orbit coupling, any gap is still under 0.05 eV.", "The remaining notes are on the crystal's structure and ground state.", "Learned potentials relaxed some other structures of this formula and put them higher, and DFT didn't calculate them, so one may still be lower."]}, "run_times": {"this_property": ["HSE06 single point with band energies (8 atoms, 96 k-points, bands at 3 k-points): 2.0 min on 16 vCPUs (AMD EPYC).", "HSE06+SOC single point with band energies (8 atoms, 96 k-points, bands at 1 k-point): 6.0 min on 32 vCPUs (AMD EPYC).", "Together these used 3.7 vCPU-hours."]}}